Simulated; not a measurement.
{"formula": "Ca2Mg6Zn3", "space_group": "P-62m", "property": "Bader charges", "method": {"name": "r²SCAN, with Bader's analysis of the density", "program": "our DFT code", "known_error": "In our tests on over 100 crystals, our DFT code's and VASP's mean charges of an element differed by 0.01 e in the median, and by about 0.3 e at most, in perchlorates, where our DFT code's match a calculation with all the electrons."}, "notes": ["Sites are numbered by element in the order of the structure's list, and are given only where an element's atoms differ by 0.05 e or more.", "A Bader charge is not an oxidation state: in a salt it's usually smaller, and in an alloy it also counts how the atoms share the space.", "Our own script averages the atoms' charges, and gives any maximum of the density on a bond between two like atoms of a non-metal or metalloid to those atoms.", "Electrons between the atoms, as in an electride, count as an atom's unless the density has a maximum there."], "structure": {"cell": {"a": 8.3, "c": 4.457}, "sites": [["Ca", "2c", "1/3", "2/3", 0], ["Mg", "3f", 0.21, 0, 0], ["Mg", "3g", 0.7137, 0, 0.5], ["Zn", "3g", 0.3897, 0, 0.5]], "relaxed_in": "r²SCAN", "starting_structure": "a calculated one from the Alexandria database"}, "values": {"mean_charges_e": {"Ca": 1.38, "Mg": 0.82, "Zn": -2.57}, "charges_of_unlike_sites_e": {"Mg1": 0.49, "Mg2": 1.16}, "mean_basin_volumes_Å3": {"Ca": 16.9, "Mg": 15.1, "Zn": 47.1}}, "ground_state": {"method": "r²SCAN", "program": "our DFT code", "energy_above_hull_meV_per_atom": 107, "magnetic_order": "none"}, "run_times": {"this_property": ["Our DFT code, r²SCAN single point with Bader charges (11 atoms, 396 k-points): 36 s on 4 vCPUs (Intel Xeon)."]}}